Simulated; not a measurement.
{"formula": "NaLiSc2F8", "space_group": "Cmmm", "property": "relaxed structure and formation energy", "method": {"name": "r²SCAN", "program": "dft", "known_error": "On oxides and halides in our tests, it missed measured formation enthalpies by 0.07 eV per atom and volumes by 1% on average. Its competing phases and elements may have used any of our builds. Put on one zero, their energies agreed within 0.13 meV per atom in nine of ten, but about one magnetic run in fifty ended in another state."}, "notes": ["A learned potential took the relaxation's first steps, and DFT finished it. No distortion of lower symmetry was looked for, except any that an order of spins or orbitals brings, so the crystal may be unstable against one.", "The hull is built from a list of measured and predicted phases of these elements, in the same method. Most of those were relaxed by a learned potential and then loosely by DFT, which in a few left the potential's cell as it was.", "In our tests the cohesive energies of 22 transition metals missed by 0.4 eV per atom on average, and a compound carries its elements' errors in proportion.", "A label such as F1 counts that element's sites, in the structure's order.", "The formation energy is relative to bcc Na, bcc Li, hcp Sc (ferromagnetic in r²SCAN, unlike the real metal; the moments lower that metal by about 40 meV per Sc atom) and F₂ molecules.", "Our list of phases has no other structure of this formula, so none was compared.", "The gap of a halide in r²SCAN is typically 25 to 35% too narrow, by our tests."], "values": {"formation_energy_eV_per_atom": -3.836, "energy_above_hull_meV_per_atom": 49, "cohesive_energy_eV_per_atom": 5.31, "band_gap_eV": 6.7, "gap_is_direct": true, "least_direct_gap_eV": 6.7, "density_g_per_cm3": 2.98, "volume_Å3_per_atom": 12.61, "magnetic_order": "none", "dimensions_of_bonding": 3, "is_polar": false, "nearest_neighbours_Å": {"Sc–F": 1.96, "Li–F": 2.04, "Na–F": 2.23}, "neighbours": {"Na": "6 F at 2.23 Å [NaF₆ octahedron, angles 77 to 103°]", "Li": "6 F (4 at 2.04 and 2 at 2.17 Å) [LiF₆ octahedron, angles 86 to 94°]", "Sc": "6 F (2 at 1.96, 2 at 2.06 and 2 at 2.07 Å) [ScF₆ octahedron, angles 74 to 103°]", "F1": "2 Sc at 2.07 Å and 1 Na at 2.23 Å", "F2": "2 Sc at 2.06 Å and 1 Li at 2.17 Å", "F3": "1 Sc at 1.96 Å, 1 Li at 2.04 Å and 1 Na at 2.23 Å"}, "shortest_distances_of_other_pairs_Å": {"Sc–Sc": 3.17, "Na–Li": 3.24, "Li–Sc": 3.71, "Na–Sc": 3.74}, "lowest_mixture_of_other_formulas": [{"formula": "LiScF4", "space_group": "I4_1/a", "share_of_atoms": 0.5, "formation_energy_eV_per_atom": -3.904, "structure_is_from": "the Materials Project"}, {"formula": "NaScF4", "space_group": "P3_1", "share_of_atoms": 0.5, "formation_energy_eV_per_atom": -3.865}], "energy_above_that_mixture_meV_per_atom": 49}, "structure": {"cell": {"a": 6.7, "b": 6.972, "c": 6.478}, "sites": [["Na", "2a", 0, 0, 0], ["Li", "2d", 0, 0, 0.5], ["Sc", "4l", 0, 0.5, 0.2551], ["F", "4i", 0, 0.3206, 0], ["F", "4j", 0, 0.3115, 0.5], ["F", "8o", 0.2071, 0, 0.2693]], "relaxed_in": "r²SCAN", "before_relaxation": {"source": "a calculated one from the Alexandria database", "space_group": "Cmmm", "cell": {"a": 6.788, "b": 7.165, "c": 6.55}, "sites": [["Na", "2a", 0, 0, 0], ["Li", "2d", 0, 0, 0.5], ["Sc", "4l", 0, 0.5, 0.2545], ["F", "4i", 0, 0.3228, 0], ["F", "4j", 0, 0.3146, 0.5], ["F", "8o", 0.2088, 0, 0.2693]]}}, "notes_on_the_results": {"notes": ["Through its 6 F, Na shares edges with 2 Li, and corners with 8 Sc. Through its 6 F, Li shares edges with 2 Na, and corners with 8 Sc. Through its 6 F, Sc shares edges with 2 Sc, and corners with 4 Na and 4 Li.", "No moments survive from a start with parallel spins.", "The band gap is direct, at Γ."]}, "run_times": {"relaxation_and_ground_state": ["The learned potential PET-MAD, first guess at the structure, which DFT may not use (12 atoms): 14 s on 4 vCPUs (Intel Xeon).", "r²SCAN single point, 2 runs (12 atoms): 17 s (72 k-points, spin-polarised) and 19 s (256 k-points) on 4 vCPUs (Intel Xeon).", "r²SCAN relaxation (12 atoms, 72 k-points, 5 steps): 12 s on 4 vCPUs (Intel Xeon).", "r²SCAN single point with band energies, 2 runs (12 atoms, 72 k-points): 6 s (bands at 4 k-points) and 25 s (bands at 91 k-points) on 4 vCPUs (Intel Xeon).", "Together these used 6.2 vCPU-minutes."]}}